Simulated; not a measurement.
{"formula": "Pd6AuAl", "space_group": "P4/mmm", "property": "orbital make-up of the electronic states", "method": {"name": "r²SCAN, with Löwdin's projections of the states", "program": "our DFT code", "known_error": "In our tests on 61 crystals, our DFT code and VASP agreed within 0.05 eV on a centre and 1 point on a share nine times in ten, but another choice of orbitals often changes a share by 10 to 60% of itself, and typically moves a centre by 0.1 eV, or by 0.3 for an early metal's d and 0.7 for a metal's p."}, "notes": ["Our DFT code projects the states on free atoms' orbitals, made orthogonal by Löwdin's method, and our own script averages over energy, so counts and shares are approximate.", "A shell's centre is the mean energy of the middle 80% of its filled states, over all its element's atoms, and its marks are the means around their 10% and 90% points. Its count includes its share of the bonds, so a formally empty shell has one too.", "Energies are from the Fermi level, and states are counted down to −12 eV, or −17 for Al 3p. A shell may have gaps between its marks, so its centre is a mean and needn't be a level. Weight in a distant band can pull a mark far out, and the centre too.", "Densities of states are of both spins, and are converged to about 5%, except beside narrow peaks and in dips. Those at the Fermi level are averaged over about 0.1 eV, so beside a steep edge they take in its tail.", "The rest of the states lies in shells that aren't named, such as most elements' outer s, or in no orbital, as between the atoms. Most metals' empty p shells aren't projected on, so their neighbours' counts and shares take in part of that weight.", "These states are calculated without spin–orbit coupling, which would split Au 5d."], "values": {"filled_shells": {"Pd 4d": {"electrons_per_atom": 9.3, "centre_eV": -2.59, "lower_mark_eV": -4.8, "upper_mark_eV": -0.7}, "Au 5d": {"electrons_per_atom": 9.7, "centre_eV": -4.18, "lower_mark_eV": -5.4, "upper_mark_eV": -1.5}, "Al 3p": {"electrons_per_atom": 2.0, "centre_eV": -3.9, "lower_mark_eV": -5.8, "upper_mark_eV": -1.3}}, "states_at_the_fermi_level_per_eV_per_atom": 0.88, "mean_states_per_eV_per_atom_in_ranges_from_the_fermi_level": {"−1.5 to 0 eV": 1.52, "−0.3 to 0 eV": 1.18, "0 to 0.3 eV": 0.59, "0 to 1.5 eV": 0.33}, "shares_at_the_fermi_level_percent": {"Pd 4d": 83, "Au 5d": 3, "Al 3p": 3, "the rest": 12}, "states_at_the_fermi_level_per_eV_per_atom_of_its_element": {"Pd 4d": 0.97, "Au 5d": 0.2, "Al 3p": 0.18}}, "structure": {"cell": {"a": 3.96, "c": 7.659}, "sites": [["Pd", "1a", 0, 0, 0], ["Pd", "1b", 0, 0, 0.5], ["Pd", "4i", 0, 0.5, 0.2618], ["Au", "1c", 0.5, 0.5, 0], ["Al", "1d", 0.5, 0.5, 0.5]], "relaxed_in": "r²SCAN", "starting_structure": "a calculated one from the Alexandria database"}, "ground_state": {"method": "r²SCAN", "program": "our DFT code", "energy_above_hull_meV_per_atom": 28, "magnetic_order": "none"}, "notes_on_the_results": {"notes": ["Within 1.5 eV of the Fermi level the density of states, per eV and atom and averaged over about 0.1 eV, is highest (2.39) at the lower end of that range. Within 1.5 eV of the Fermi level it is lowest (0.19) at +1.30 eV."]}, "run_times": {"this_property": ["Our DFT code, r²SCAN single point with density of states (8 atoms, 405 k-points, 2,601-point k-mesh for the density of states): 14 s on 16 vCPUs (AMD EPYC)."]}}